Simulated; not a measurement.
{"material": "amorphous Si₆₁Al₁₅Mg₁₃B₁₁ oxynitride with 45% N", "nominal_atomic_percent": {"Al": 6.2, "B": 4.54, "Mg": 5.37, "N": 26.41, "O": 32.28, "Si": 25.2}, "how_its_cells_were_made": "The learned potential PET-MAD-S 1.6 cooled 6 melts of about 101 atoms (starting temperature 4000 to 4300 K) at 110 to 120 K/ps, with its pressure corrected to DFT's, to 45% of their starting temperature, and then to 300 K in a few ps. VASP, in r²SCAN+rVV10 without spin, then relaxed each glass's atoms and volume at 0 K. Springs kept the hot anions from pairing. So fast a quench leaves more disorder than a real glass has, and the composition may really crystallise or unmix.", "caution": "Some of these results are doubtful; see the notes after them.", "cells": 6, "density": {"method": "The volume that VASP's r²SCAN+rVV10 gave after the learned potential's quench.", "known_error": "It was 4% from the measured density (root mean square) in 45 oxide glasses and dense films.", "g_per_cm3": 2.78}, "thermal_conductivity": {"method": "Calculated by the harmonic theory of Allen and Feldman, in r²SCAN+rVV10 without spin, by our plane-wave PAW DFT code. That relaxed each cell's atoms again at its volume, to 0.003 eV/Å, and found its force constants by perturbation theory, at 500 eV and Γ. They were interpolated to 4×4×4 wavevectors, with the long-ranged forces of the Born charges. A mode's diffusivity sums its couplings to the others by the heat flux, and we gave that sum's delta function a Gaussian's standard deviation of 1.6 to 1.7 meV, which is four spacings of the lower half of the modes. The modes have Bose–Einstein statistics, and the structure is frozen at every temperature. Anharmonicity, the long free paths of sound waves, any electrons' heat and a film's interfaces are left out.", "known_error": "It usually reads low, and it failed its check on films. For about 55 bulk oxide glasses at room temperature, it gave a median 0.8 of the measured value, and 0.65 to 1.1 for eight in ten. About a quarter of those were measured as diffusivities, which we multiplied by our own heat capacities. For 19 oxide and nitride films the median was 0.8 too, but that range was 0.5 to 1.6, and it predicted the changes between one laboratory's films no better than assuming none. In–Zn and In–Ga–Zn oxides read 0.45 to 0.75, and no oxide of Hf or Zr could be checked. Other temperatures are nearly unchecked, and the cold values can be much lower still, as Si₃N₄'s was at 100 K.", "numerical_tests": "In tests on three to fourteen oxide cells each, other k-points, a higher cutoff or HSE06 moved the value at 300 K by under 2%. Twice the atoms moved Al₂O₃'s by 2%, and SiO₂'s by −1 ± 8%. VASP's force constants, with our own sum, agreed within 3% in two cells.", "cautions": ["Some of these results are doubtful; see the notes after them."], "at_300_k_w_per_m_k": 1.14, "its_standard_error_over_the_cells": 0.02, "by_cell_at_300_k_w_per_m_k": {"1": 1.11, "2": 1.18, "3": 1.09, "4": 1.15, "5": 1.12, "6": 1.17}, "thermal_diffusivity_at_300_k_mm2_per_s": 0.543, "by_temperature_w_per_m_k": {"100 K": 0.469, "150 K": 0.718, "200 K": 0.901, "250 K": 1.04, "300 K": 1.14, "400 K": 1.27, "500 K": 1.35, "600 K": 1.4}, "notes_on_the_results": {"cautions": ["In cells 2, 5 and 6, halving or doubling the Gaussian changes the value at 100 K by 10 to 11%."]}}, "minimum_thermal_conductivity": {"method": "Cahill and Pohl's formula, for comparison, with the speeds of sound from Voigt's averages of VASP's r²SCAN+rVV10 elastic constants. For those a learned potential proposed how the ions follow a strain.", "known_error": "For about 75 oxides and nitrides, the value at 300 K was a median 1.0 times the measured one, and 0.7 to 1.6 for eight in ten. Such cells' Young's moduli average about a fifth under the measured ones, so the speeds are probably a tenth low.", "longitudinal_and_transverse_speeds_km_per_s": [8.03, 4.63], "at_300_k_w_per_m_k": 1.4, "at_high_temperature_w_per_m_k": 1.9}, "thermodynamics": {"method": "Our harmonic sums over the same r²SCAN+rVV10 modes of our DFT code, at constant volume.", "known_error": "They weren't checked against measurements. They leave out anharmonicity, expansion, the glass transition and the configurational entropy.", "heat_capacity_j_per_g_k": {"100 K": 0.222, "150 K": 0.384, "200 K": 0.528, "250 K": 0.65, "300 K": 0.752, "400 K": 0.905, "500 K": 1.01, "600 K": 1.07}, "vibrational_entropy_at_300_k_j_per_k_and_mole_of_atoms": 12.2, "zero_point_energy_mev_per_atom": 105.0}, "vibrations": {"method": "Our sums over the same harmonic r²SCAN+rVV10 modes and Allen–Feldman diffusivities of our DFT code, with the cells pooled. A participation ratio is 1 where all atoms share a mode's energy equally.", "known_error": "They weren't checked against measurements. In four cells of various glasses, VASP's wavenumbers agreed within about 5 cm⁻¹ (root mean square). So small a cell describes the lowest band poorly, and overstates a localised mode's participation ratio.", "columns": ["per cent of the modes", "their mean diffusivity in mm²/s", "per cent of the conductivity at 300 K", "their mean participation ratio at Γ", "per cent of the infrared intensity at Γ, by the Born charges of every cell"], "by_wavenumber_per_cm": {"0 to 100": [2.4, 1.308, 9.7, 0.24, 0.3], "100 to 200": [10.3, 0.766, 23.6, 0.43, 1.1], "200 to 300": [12.8, 0.651, 23.3, 0.43, 2.2], "300 to 400": [13.3, 0.558, 18.6, 0.47, 4.5], "400 to 500": [11.4, 0.449, 11.1, 0.46, 7.0], "500 to 600": [8.6, 0.358, 5.6, 0.4, 6.5], "600 to 700": [7.7, 0.266, 3.1, 0.32, 7.3], "700 to 800": [8.0, 0.207, 2.0, 0.29, 10.0], "800 to 900": [6.3, 0.173, 1.0, 0.19, 16.3], "900 to 1000": [6.8, 0.199, 1.0, 0.17, 15.9], "1000 to 1100": [6.1, 0.228, 0.7, 0.15, 13.9], "1100 to 1200": [3.5, 0.208, 0.3, 0.1, 6.3], "1200 to 1300": [1.3, 0.125, 0.1, 0.04, 2.3], "1300 to 1400": [0.6, 0.092, 0.0, 0.03, 2.7], "1400 to 1500": [0.5, 0.103, 0.0, 0.03, 1.8], "1500 to 1600": [0.2, 0.043, 0.0, 0.03, 0.6], "1800 to 1900": [0.2, 0.042, 0.0, 0.02, 0.6], "1900 to 2000": [0.1, 0.052, 0.0, 0.02, 0.5]}}, "dielectric_response": {"method": "Perturbation theory in r²SCAN+rVV10 by our DFT code, on a shifted 2×2×2 mesh, with the ions' part from the harmonic modes at Γ. One soft mode can dominate that part in a cell, so these are medians over every cell.", "known_error": "These weren't themselves checked against measurements. In 356 oxide cells both constants were a median 2% above those of a method in VASP, whose static constant erred by about 25% against measured oxides. That one was 1.6 to 1.8 times too high for five of nine films with much La or Zr, and only 0.4 to 0.6 of the four highest measured constants, those of Nb₂O₅, SrTa₂O₆, LaLuO₃ and a bismuth borate.", "electronic_dielectric_constant": 3.13, "static_dielectric_constant": 8.1, "mean_born_charges_e": {"Al": 2.7, "B": 1.97, "Mg": 2.09, "N": -2.18, "O": -1.86, "Si": 3.19}}, "notes_on_the_results": {"caution": ["In these cells, as last relaxed in r²SCAN+rVV10 by our DFT code, boron has only two neighbours within 2 Å at 4 of 27 sites. The learned potential's fast quench often leaves such atoms, which a real glass needn't have. In r²SCAN+rVV10, cells with them typically have a harmonic mode at 1,800 to 2,100 cm⁻¹, which cells without them lack."]}, "run_times": ["r²SCAN+rVV10 relaxation, perturbation theory with a field and Allen–Feldman sums in our DFT code, 6 runs (99 to 102 atoms): 333 to 415 s each on 16 vCPUs (AMD EPYC)."]}